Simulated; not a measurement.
{"formula": "HgCdTe2", "space_group": "Pmn2_1", "property": "Seebeck coefficient against doping and temperature", "of": {"carriers": "electrons"}, "method": {"name": "Boltzmann equation at a constant relaxation time, on r²SCAN's bands with spin–orbit coupling and without rVV10", "program": "The DFT code and BoltzTraP2 26.3.1", "known_error": "In our tests on six undoped semimetals at 300 K, it had the wrong sign in four, and missed the measured coefficients by 9 to 177 μV/K. In later tests with the DFT code on ScAs and WSi₂, whose bands overlap by over 1 eV, it had the right signs, and missed their small coefficients by up to 7 μV/K. In our tests on 18 doped crystals with gaps under 1 eV in r²SCAN, it missed 76 measured coefficients by 24 μV/K in the median, and nine in ten by under 100."}, "notes": ["BoltzTraP2 interpolated the bands from 91 k-points that symmetry leaves distinct, and misses further points near the edges by about 7 meV.", "The undoped values hang on the gap, and the coefficient above all on the assumption that electrons and holes have the same relaxation time. At 300 K they hold only for a perfect crystal, since a real one's defects can outnumber so few carriers.", "Each mass is that of one parabolic band with as many electrons and the same conductivity or Seebeck coefficient. Those are of the electrons alone, and count the undoped crystal's own among them.", "The values without an axis are for grains of all orientations side by side.", "While one sign of carrier conducts, the coefficient depends on how the relaxation time changes with energy, and not on its length. The second set of values has scattering in proportion to the density of states, which in doped crystals missed measurements by more, nearly always falling short, and sometimes had the wrong sign.", "Doping only moves the Fermi level in the static crystal's bands, which is crude at 10²¹ per cm³. Phonon drag and polarons are left out, and whether the crystal can be so doped or so heated isn't calculated.", "The remaining notes are on the crystal's structure and ground state.", "The ground state's two gaps alone don't show whether spin–orbit coupling has inverted the bands.", "With spin–orbit coupling a gap in r²SCAN+rVV10 is usually too narrow, unless the bands are inverted, so it needn't be nearer the real one than the gap without."], "caution": "Some of these results are doubtful; see the notes after them.", "structure": {"cell": {"a": 4.604, "b": 7.965, "c": 7.568}, "sites": [["Hg", "2a", 0, 0.0829, 0], ["Cd", "2a", 0, 0.4177, 0.4997], ["Te", "2a", 0, 0.0841, 0.3739], ["Te", "2a", 0, 0.4173, 0.8729]], "relaxed_in": "r²SCAN+rVV10", "starting_structure": "a calculated one from the Alexandria database"}, "values": {"net_doping_per_cm3": [1e+18, 1e+19, 1e+20, 1e+21], "seebeck_coefficient_microvolt_per_K": {"300 K": [-91, -39, null, null], "600 K": [-127, -77, null, null], "900 K": [-107, -107, null, null]}, "seebeck_coefficient_with_scattering_by_density_of_states_microvolt_per_K": {"300 K": [-26, -1, null, null], "600 K": [-58, -5, null, null], "900 K": [-55, -17, null, null]}, "seebeck_coefficient_by_axis_microvolt_per_K": {"a": {"300 K": [-90, -39, null, null], "600 K": [-123, -76, null, null], "900 K": [-104, -106, null, null]}, "b": {"300 K": [-92, -39, null, null], "600 K": [-125, -76, null, null], "900 K": [-105, -106, null, null]}, "c": {"300 K": [-93, -41, null, null], "600 K": [-133, -79, null, null], "900 K": [-113, -109, null, null]}}, "conductivity_over_relaxation_time_1e18_per_ohm_m_s": {"300 K": [0.61, 3.1, null, null], "600 K": [0.75, 3.0, null, null], "900 K": [1.4, 2.9, null, null]}, "conductivity_over_relaxation_time_by_axis_1e18_per_ohm_m_s": {"a": {"300 K": [0.65, 3.2, null, null], "600 K": [0.8, 3.1, null, null], "900 K": [1.5, 3.0, null, null]}, "b": {"300 K": [0.58, 2.9, null, null], "600 K": [0.71, 2.8, null, null], "900 K": [1.3, 2.7, null, null]}, "c": {"300 K": [0.59, 3.2, null, null], "600 K": [0.74, 3.0, null, null], "900 K": [1.4, 2.9, null, null]}}, "undoped_seebeck_coefficient_microvolt_per_K": {"300 K": -178, "600 K": -118, "900 K": -99}, "undoped_seebeck_coefficient_with_scattering_by_density_of_states_microvolt_per_K": {"300 K": -164, "600 K": -81, "900 K": -61}, "undoped_seebeck_coefficient_by_axis_microvolt_per_K": {"a": {"300 K": -167, "600 K": -112, "900 K": -95}, "b": {"300 K": -175, "600 K": -114, "900 K": -97}, "c": {"300 K": -194, "600 K": -127, "900 K": -106}}, "undoped_conductivity_over_relaxation_time_1e18_per_ohm_m_s": {"300 K": 0.087, "600 K": 0.56, "900 K": 1.3}, "undoped_conductivity_over_relaxation_time_by_axis_1e18_per_ohm_m_s": {"a": {"300 K": 0.096, "600 K": 0.6, "900 K": 1.4}, "b": {"300 K": 0.083, "600 K": 0.53, "900 K": 1.2}, "c": {"300 K": 0.082, "600 K": 0.54, "900 K": 1.3}}, "undoped_carriers_of_each_sign_per_cm3": {"300 K": 9.7e+16, "600 K": 1e+18, "900 K": 3.3e+18}, "fermi_level_above_the_conduction_band_bottom_eV": {"300 K": [0.11, 0.31, null, null], "600 K": [0.1, 0.3, null, null], "900 K": [0.14, 0.27, null, null]}, "conductivity_mass_in_electron_masses": {"300 K": [0.046, 0.09, null, null], "600 K": [0.06, 0.095, null, null], "900 K": [0.083, 0.1, null, null]}, "seebeck_mass_in_electron_masses": {"300 K": [0.033, 0.061, null, null], "600 K": [0.041, 0.062, null, null], "900 K": [0.054, 0.067, null, null]}, "highest_power_factor_over_relaxation_time_1e10_W_per_m_K2_s": {"300 K": 0.52, "600 K": 1.8, "900 K": 3.6}, "doping_at_that_power_factor_per_cm3": {"300 K": 7e+17, "600 K": 1e+19, "900 K": 3e+19}, "seebeck_coefficient_at_that_power_factor_microvolt_per_K": {"300 K": -109, "600 K": -76, "900 K": -82}, "with_a_coefficient_of_at_least_100_microvolt_per_K": {"highest_power_factor_over_relaxation_time_1e10_W_per_m_K2_s": {"600 K": 1.7, "900 K": 3.5}, "doping_at_that_power_factor_per_cm3": {"600 K": 4e+18, "900 K": 1e+19}, "seebeck_coefficient_at_that_power_factor_microvolt_per_K": {"600 K": -101, "900 K": -100}}, "gap_of_these_bands_eV": 0.11}, "ground_state": {"method": "r²SCAN+rVV10", "program": "dft", "energy_above_hull_meV_per_atom": 9, "magnetic_order": "none"}, "notes_on_the_results": {"notes": ["The undoped crystal's own electrons and holes change the coefficient by 10 μV/K or more up to 10¹⁸ per cm³ at 600 K and up to 10¹⁸ at 900 K, and the second set's often at heavier doping and lower temperature too. Those values hang on the gap, and on giving electrons and holes the same relaxation time. r²SCAN usually makes a gap too narrow. HSE06 gives these bands a gap of 0.45 eV.", "The bands have a gap of 0.11 eV, against a gap of 0.34 eV without spin–orbit coupling. A narrow gap or an overlap can change much with the method, and these results with it.", "Within 0.3 eV of their bottom, the conduction bands have minima at Γ (one valley).", "A null Seebeck coefficient at one doping is where the Fermi level would lie over 0.5 eV beyond the gap, which wasn't calculated.", "The highest power factor is sought among the dopings of 10¹⁷ to 10²¹ per cm³ that give the coefficient the carriers' own sign, and leave the Fermi level within 0.5 eV of the gap. At 600 and 900 K its coefficient is under 100 μV/K in size, so the carriers' own conduction of heat would leave a poor thermoelectric.", "The remaining notes are on the crystal's structure and ground state.", "In r²SCAN+rVV10, a gap as narrow as this crystal's is often half the real one, or less."]}, "run_times": {"this_property": ["r²SCAN single point, 2 runs (8 atoms): 10 s (45 k-points) and 20 s (144 k-points) on 4 vCPUs.", "r²SCAN single point with band energies (8 atoms, 90 k-points, bands at 111 k-points): 14 s on 16 vCPUs (AMD EPYC).", "r²SCAN single point with band energies, 2 runs (8 atoms, 90 k-points, bands at 4 k-points): 15 to 18 s each on 4 vCPUs (AMD EPYC).", "r²SCAN+SOC single point with band energies, 4 runs (8 atoms, 72 k-points): from 21 s (bands at 9 k-points) to 51 s (bands at 52 k-points) on 16 vCPUs (AMD EPYC), summing to 2.2 min.", "BoltzTraP2, band interpolation and Boltzmann transport (8 atoms, 14 bands, 91 irreducible k-points): 8 s on 4 vCPUs (AMD EPYC).", "BoltzTraP2, band interpolation and search for valleys (8 atoms, 14 bands, 91 irreducible k-points): 6 s on 4 vCPUs (AMD EPYC).", "Together these used 44 vCPU-minutes."]}}